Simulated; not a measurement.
{"material": "amorphous GaLaO₃ on GaN", "family": "amorphous insulators on GaN and silicon carbide", "design": {"channel": "GaN", "host": "Ga", "guest": "La", "share": 0.5, "nitrogen": 0}, "what": "one periodic stack of amorphous GaLaO₃ and GaN(0001), with two interfaces", "formula": "Ga142La22H18N120O75", "method": "Quenched from the melt with the learned potential PET-MAD, and partly relaxed in r²SCAN with the channel's inner planes held. The barriers use this stack's line-up, HSE06 edges for the channel, and dielectric-dependent PBE0 edges for the vibrating glass. The channel is two mirrored halves, whose backs are capped with hydrogen and face each other across a gap.", "check_against_measurements": {"summary": "Barriers for holes were compared with 18 photoemission values from three groups, mostly of simple oxides on GaN. A change of insulator within one group's values was 0.63 eV off, against 1.03 eV for predicting no change, but among the metal oxides alone it was hardly better than predicting no change. Barriers for electrons failed the same check (1.6 eV off, no better than no change), and oxynitrides, the interface's own dipole and the other properties are unchecked.", "properties": {"barrier for holes": {"bar": "missed, with an error in a change of 0.63 eV, where 0.5 was allowed and predicting no change gives 1.03", "least_change_taken_as_resolved": "0.65 eV"}}, "failed": {"barrier for electrons": "an error in a change of 1.63 eV, against a bar of 0.50 and 1.60 for predicting no change"}}, "known_limit": "Against 12 measured cases on GaN and SiC, ten of this method's conduction edges were within about 0.8 eV, as often high as low. MgO's was about 3 eV too low, and that of an oxide of Al and Ti 1.5 eV too high. So a change in the barrier for electrons between insulators was no better than predicting none.", "caveats": ["By our own rule, a cell is partly crystallised if its cations' strongest Bragg peak is over half a perfect crystal's. Glassy ones have 0.15 to 0.4 of it, and some lie between.", "The hybrid's gaps of these glasses can miss those of real films by about 2 eV either way. Silica's is 9.9 eV against a measured 8.9 (Afanas'ev and Stesmans, 2000), and MgO's barriers on GaN are 2.3 eV for holes and 0.1 for electrons, against a measured 1.2 and 2.8 (Supardan and colleagues, 2019)."], "against_photoemission": "This very pair wasn't compared. In the check's Ga₂O₃ on GaN, the insulator's conduction edge over the channel's valence edge is 0.38 eV below one group's measured value, and the barrier for holes is within 0.1 eV of one group's measured value. In the check's La₂O₃ on GaN, the barrier for holes is 0.97 eV below one group's measured value. This design may miss by another amount.", "quench_ps": 13.8, "partly_crystallised": false, "strongest_bragg_peak_of_the_cations": 0.213, "barriers_ev": {"electrons": 1.488, "holes": 0.634}, "r2scan_gap_at_one_k_point_ev": 2.393, "largest_force_left_ev_angstrom": 0.366, "structure_from_learned_potential": {"lattice_angstrom": [[9.567, 5.524, 0.0], [-9.567, 5.524, 0.0], [0.0, 0.0, 47.062]], "sites_fractional": [["Ga", 0.0002, 0.506, 0.5972], ["Ga", 0.1685, 0.8358, 0.5956], ["Ga", 1.0, 0.9989, 0.5929], ["Ga", 0.161, 0.3306, 0.5951], ["Ga", 0.333, 0.6641, 0.5964], ["Ga", 0.3387, 0.1722, 0.5957], ["Ga", 0.4965, 0.4972, 0.5949], ["Ga", 0.6647, 0.8331, 0.5882], ["Ga", 0.4997, 0.0019, 0.5987], ["Ga", 0.6672, 0.335, 0.5959], ["Ga", 0.834, 0.6682, 0.5983], ["Ga", 0.8367, 0.1711, 0.5964], ["N", 0.1702, 0.6697, 0.5829], ["N", 0.3373, 0.0029, 0.5828], ["N", 0.168, 0.1676, 0.5818], ["N", 0.3306, 0.4978, 0.5818], ["N", 0.4981, 0.8353, 0.5831], ["N", 0.5026, 0.3353, 0.5817], ["N", 0.6657, 0.6661, 0.5828], ["N", 0.8324, 0.002, 0.5823], ["N", 0.6671, 0.1658, 0.5833], ["N", 0.8322, 0.5027, 0.5829], ["N", 0.9982, 0.8304, 0.5819], ["N", 0.9976, 0.3367, 0.5824], ["Ga", 0.1667, 0.6667, 0.5413], ["Ga", 0.3341, 0.0005, 0.5413], ["Ga", 0.1681, 0.1677, 0.5405], ["Ga", 0.3328, 0.4997, 0.5407], ["Ga", 0.4973, 0.8339, 0.5404], ["Ga", 0.5004, 0.333, 0.5405], ["Ga", 0.6671, 0.6645, 0.5403], ["Ga", 0.8348, 0.0024, 0.5398], ["Ga", 0.6663, 0.1664, 0.5416], ["Ga", 0.8334, 0.5002, 0.5414], ["Ga", 0.9997, 0.8318, 0.5407], ["Ga", 0.9998, 0.3344, 0.541], ["N", 0.0, 0.5, 0.5274], ["N", 0.1667, 0.8333, 0.5274], ["N", 0.0, 0.0, 0.5274], ["N", 0.1667, 0.3333, 0.5274], ["N", 0.3333, 0.6667, 0.5274], ["N", 0.3333, 0.1667, 0.5274], ["N", 0.5, 0.5, 0.5274], ["N", 0.6667, 0.8333, 0.5274], ["N", 0.5, 0.0, 0.5274], ["N", 0.6667, 0.3333, 0.5274], ["N", 0.8333, 0.6667, 0.5274], ["N", 0.8333, 0.1667, 0.5274], ["Ga", 0.0, 0.5, 0.4858], ["Ga", 0.1667, 0.8333, 0.4858], ["Ga", 0.0, 0.0, 0.4858], ["Ga", 0.1667, 0.3333, 0.4858], ["Ga", 0.3333, 0.6667, 0.4858], ["Ga", 0.3333, 0.1667, 0.4858], ["Ga", 0.5, 0.5, 0.4858], ["Ga", 0.6667, 0.8333, 0.4858], ["Ga", 0.5, 0.0, 0.4858], ["Ga", 0.6667, 0.3333, 0.4858], ["Ga", 0.8333, 0.6667, 0.4858], ["Ga", 0.8333, 0.1667, 0.4858], ["N", 0.1667, 0.6667, 0.4722], ["N", 0.3333, 1.0, 0.4722], ["N", 0.1667, 0.1667, 0.4722], ["N", 0.3333, 0.5, 0.4722], ["N", 0.5, 0.8333, 0.4722], ["N", 0.5, 0.3333, 0.4722], ["N", 0.6667, 0.6667, 0.4722], ["N", 0.8333, 1.0, 0.4722], ["N", 0.6667, 0.1667, 0.4722], ["N", 0.8333, 0.5, 0.4722], ["N", 0.0, 0.8333, 0.4722], ["N", 1.0, 0.3333, 0.4722], ["Ga", 0.1667, 0.6667, 0.4306], ["Ga", 0.3333, 1.0, 0.4306], ["Ga", 0.1667, 0.1667, 0.4306], ["Ga", 0.3333, 0.5, 0.4306], ["Ga", 0.5, 0.8333, 0.4306], ["Ga", 0.5, 0.3333, 0.4306], ["Ga", 0.6667, 0.6667, 0.4306], ["Ga", 0.8333, 1.0, 0.4306], ["Ga", 0.6667, 0.1667, 0.4306], ["Ga", 0.8333, 0.5, 0.4306], ["Ga", 0.0, 0.8333, 0.4306], ["Ga", 1.0, 0.3333, 0.4306], ["N", 0.0, 0.5, 0.417], ["N", 0.1667, 0.8333, 0.417], ["N", 0.0, 0.0, 0.417], ["N", 0.1667, 0.3333, 0.417], ["N", 0.3333, 0.6667, 0.417], ["N", 0.3333, 0.1667, 0.417], ["N", 0.5, 0.5, 0.417], ["N", 0.6667, 0.8333, 0.417], ["N", 0.5, 0.0, 0.417], ["N", 0.6667, 0.3333, 0.417], ["N", 0.8333, 0.6667, 0.417], ["N", 0.8333, 0.1667, 0.417], ["Ga", 0.0, 0.5, 0.3754], ["Ga", 0.1667, 0.8333, 0.3754], ["Ga", 0.0, 0.0, 0.3754], ["Ga", 0.1667, 0.3333, 0.3754], ["Ga", 0.3333, 0.6667, 0.3754], ["Ga", 0.3333, 0.1667, 0.3754], ["Ga", 0.5, 0.5, 0.3754], ["Ga", 0.6667, 0.8333, 0.3754], ["Ga", 0.5, 0.0, 0.3754], ["Ga", 0.6667, 0.3333, 0.3754], ["Ga", 0.8333, 0.6667, 0.3754], ["Ga", 0.8333, 0.1667, 0.3754], ["N", 0.1667, 0.6667, 0.3618], ["N", 0.3333, 1.0, 0.3618], ["N", 0.1667, 0.1667, 0.3618], ["N", 0.3333, 0.5, 0.3618], ["N", 0.5, 0.8333, 0.3618], ["N", 0.5, 0.3333, 0.3618], ["N", 0.6667, 0.6667, 0.3618], ["N", 0.8333, 1.0, 0.3618], ["N", 0.6667, 0.1667, 0.3618], ["N", 0.8333, 0.5, 0.3618], ["N", 0.0, 0.8333, 0.3618], ["N", 1.0, 0.3333, 0.3618], ["H", 0.3333, 1.0, 0.3402], ["H", 0.1667, 0.1667, 0.3402], ["H", 0.3333, 0.5, 0.3402], ["H", 0.5, 0.8333, 0.3402], ["H", 0.6667, 0.6667, 0.3402], ["H", 0.6667, 0.1667, 0.3402], ["H", 0.8333, 0.5, 0.3402], ["H", 0.0, 0.8333, 0.3402], ["H", 1.0, 0.3333, 0.3402], ["Ga", 0.0026, 0.4923, 0.0004], ["Ga", 0.1634, 0.8273, 0.0035], ["Ga", 0.9979, 0.995, 0.0002], ["Ga", 0.1655, 0.3293, 0.0035], ["Ga", 0.3372, 0.6616, 0.0019], ["Ga", 0.3317, 0.1633, 0.0018], ["Ga", 0.4995, 0.4969, 0.9992], ["Ga", 0.6639, 0.8299, 0.9998], ["Ga", 0.4982, 0.9958, 0.9998], ["Ga", 0.6697, 0.3329, 0.9976], ["Ga", 0.8318, 0.661, 0.0015], ["Ga", 0.8295, 0.1597, 0.0001], ["N", 0.1672, 0.6609, 0.0139], ["N", 0.3324, 0.9974, 0.0141], ["N", 0.1638, 0.1597, 0.0142], ["N", 0.3338, 0.4949, 0.0148], ["N", 0.5015, 0.8332, 0.0143], ["N", 0.5009, 0.3301, 0.0127], ["N", 0.6642, 0.6622, 0.0134], ["N", 0.8328, 0.9948, 0.0135], ["N", 0.6639, 0.1638, 0.0126], ["N", 0.836, 0.496, 0.0132], ["N", 0.9974, 0.8299, 0.0144], ["N", 0.9969, 0.3258, 0.0147], ["Ga", 0.1666, 0.6651, 0.0556], ["Ga", 0.3342, 0.0002, 0.0557], ["Ga", 0.166, 0.1651, 0.0559], ["Ga", 0.3343, 0.4998, 0.0559], ["Ga", 0.5009, 0.8341, 0.0555], ["Ga", 0.5011, 0.3337, 0.0547], ["Ga", 0.6659, 0.6662, 0.055], ["Ga", 0.8333, 0.9994, 0.0551], ["Ga", 0.6664, 0.1667, 0.0546], ["Ga", 0.8335, 0.499, 0.055], ["Ga", 0.9992, 0.8332, 0.0559], ["Ga", 0.999, 0.3323, 0.0558], ["N", 0.0, 0.5, 0.0688], ["N", 0.1667, 0.8333, 0.0688], ["N", 0.0, 0.0, 0.0688], ["N", 0.1667, 0.3333, 0.0688], ["N", 0.3333, 0.6667, 0.0688], ["N", 0.3333, 0.1667, 0.0688], ["N", 0.5, 0.5, 0.0688], ["N", 0.6667, 0.8333, 0.0688], ["N", 0.5, 0.0, 0.0688], ["N", 0.6667, 0.3333, 0.0688], ["N", 0.8333, 0.6667, 0.0688], ["N", 0.8333, 0.1667, 0.0688], ["Ga", 0.0, 0.5, 0.1104], ["Ga", 0.1667, 0.8333, 0.1104], ["Ga", 0.0, 0.0, 0.1104], ["Ga", 0.1667, 0.3333, 0.1104], ["Ga", 0.3333, 0.6667, 0.1104], ["Ga", 0.3333, 0.1667, 0.1104], ["Ga", 0.5, 0.5, 0.1104], ["Ga", 0.6667, 0.8333, 0.1104], ["Ga", 0.5, 0.0, 0.1104], ["Ga", 0.6667, 0.3333, 0.1104], ["Ga", 0.8333, 0.6667, 0.1104], ["Ga", 0.8333, 0.1667, 0.1104], ["N", 0.1667, 0.6667, 0.124], ["N", 0.3333, 1.0, 0.124], ["N", 0.1667, 0.1667, 0.124], ["N", 0.3333, 0.5, 0.124], ["N", 0.5, 0.8333, 0.124], ["N", 0.5, 0.3333, 0.124], ["N", 0.6667, 0.6667, 0.124], ["N", 0.8333, 1.0, 0.124], ["N", 0.6667, 0.1667, 0.124], ["N", 0.8333, 0.5, 0.124], ["N", 0.0, 0.8333, 0.124], ["N", 1.0, 0.3333, 0.124], ["Ga", 0.1667, 0.6667, 0.1656], ["Ga", 0.3333, 1.0, 0.1656], ["Ga", 0.1667, 0.1667, 0.1656], ["Ga", 0.3333, 0.5, 0.1656], ["Ga", 0.5, 0.8333, 0.1656], ["Ga", 0.5, 0.3333, 0.1656], ["Ga", 0.6667, 0.6667, 0.1656], ["Ga", 0.8333, 1.0, 0.1656], ["Ga", 0.6667, 0.1667, 0.1656], ["Ga", 0.8333, 0.5, 0.1656], ["Ga", 0.0, 0.8333, 0.1656], ["Ga", 1.0, 0.3333, 0.1656], ["N", 0.0, 0.5, 0.1792], ["N", 0.1667, 0.8333, 0.1792], ["N", 0.0, 0.0, 0.1792], ["N", 0.1667, 0.3333, 0.1792], ["N", 0.3333, 0.6667, 0.1792], ["N", 0.3333, 0.1667, 0.1792], ["N", 0.5, 0.5, 0.1792], ["N", 0.6667, 0.8333, 0.1792], ["N", 0.5, 0.0, 0.1792], ["N", 0.6667, 0.3333, 0.1792], ["N", 0.8333, 0.6667, 0.1792], ["N", 0.8333, 0.1667, 0.1792], ["Ga", 0.0, 0.5, 0.2207], ["Ga", 0.1667, 0.8333, 0.2207], ["Ga", 0.0, 0.0, 0.2207], ["Ga", 0.1667, 0.3333, 0.2207], ["Ga", 0.3333, 0.6667, 0.2207], ["Ga", 0.3333, 0.1667, 0.2207], ["Ga", 0.5, 0.5, 0.2207], ["Ga", 0.6667, 0.8333, 0.2207], ["Ga", 0.5, 0.0, 0.2207], ["Ga", 0.6667, 0.3333, 0.2207], ["Ga", 0.8333, 0.6667, 0.2207], ["Ga", 0.8333, 0.1667, 0.2207], ["N", 0.1667, 0.6667, 0.2343], ["N", 0.3333, 1.0, 0.2343], ["N", 0.1667, 0.1667, 0.2343], ["N", 0.3333, 0.5, 0.2343], ["N", 0.5, 0.8333, 0.2343], ["N", 0.5, 0.3333, 0.2343], ["N", 0.6667, 0.6667, 0.2343], ["N", 0.8333, 1.0, 0.2343], ["N", 0.6667, 0.1667, 0.2343], ["N", 0.8333, 0.5, 0.2343], ["N", 0.0, 0.8333, 0.2343], ["N", 1.0, 0.3333, 0.2343], ["H", 0.3333, 1.0, 0.256], ["H", 0.1667, 0.1667, 0.256], ["H", 0.3333, 0.5, 0.256], ["H", 0.5, 0.8333, 0.256], ["H", 0.6667, 0.6667, 0.256], ["H", 0.6667, 0.1667, 0.256], ["H", 0.8333, 0.5, 0.256], ["H", 0.0, 0.8333, 0.256], ["H", 1.0, 0.3333, 0.256], ["O", 0.151, 0.3393, 0.6341], ["O", 0.0038, 0.534, 0.6353], ["La", 0.0352, 0.6116, 0.7864], ["Ga", 0.1806, 0.6572, 0.7222], ["O", 0.3986, 0.4597, 0.7554], ["La", 0.2609, 0.991, 0.8306], ["O", 0.6787, 0.3452, 0.9586], ["O", 0.9868, 0.2454, 0.9115], ["Ga", 0.317, 0.3292, 0.9471], ["O", 0.1861, 0.6807, 0.6838], ["O", 0.3253, 0.3842, 0.85], ["O", 0.1467, 0.1068, 0.837], ["Ga", 0.8204, 0.8081, 0.9469], ["O", 0.3565, 0.637, 0.8671], ["Ga", 0.165, 0.0247, 0.6447], ["O", 0.0007, 0.0032, 0.6319], ["Ga", 0.4659, 0.5894, 0.8449], ["O", 0.8172, 0.8149, 0.8231], ["La", 0.4747, 0.6554, 0.9204], ["O", 0.2635, 0.9872, 0.9136], ["La", 0.2542, 0.28, 0.8017], ["O", 0.0381, 0.4737, 0.8667], ["O", 0.068, 0.316, 0.8227], ["O", 0.8787, 0.8276, 0.7031], ["O", 0.1695, 0.8642, 0.6341], ["O", 0.362, 0.678, 0.9634], ["O", 0.5719, 0.5635, 0.8733], ["Ga", 0.8687, 0.4543, 0.8569], ["O", 0.7857, 0.489, 0.8875], ["O", 0.4703, 0.9807, 0.9601], ["O", 0.5342, 0.867, 0.8988], ["O", 0.654, 0.316, 0.635], ["La", 0.8792, 0.0115, 0.6719], ["O", 0.0659, 0.4693, 0.7283], ["La", 0.7615, 0.3384, 0.7274], ["Ga", 0.6936, 0.759, 0.7144], ["Ga", 0.9179, 0.8171, 0.7916], ["O", 0.8396, 0.1729, 0.6367], ["O", 0.0121, 0.4668, 0.9612], ["O", 0.04, 0.239, 0.7667], ["Ga", 0.683, 0.175, 0.6485], ["O", 0.6764, 0.8309, 0.9606], ["La", 0.8884, 0.533, 0.9307], ["O", 0.1029, 0.7361, 0.7433], ["O", 0.2483, 0.711, 0.9173], ["O", 0.6705, 0.1905, 0.6867], ["Ga", 0.4559, 0.9358, 0.7428], ["Ga", 0.1934, 0.606, 0.8483], ["O", 0.8357, 0.6654, 0.962], ["Ga", 0.601, 0.1863, 0.8661], ["La", 0.0282, 0.4173, 0.6702], ["La", 0.1242, 0.9495, 0.7344], ["O", 0.5204, 0.0081, 0.6386], ["O", 0.8314, 0.6364, 0.7767], ["Ga", 0.3182, 0.8071, 0.9498], ["Ga", 0.4347, 0.3717, 0.8777], ["O", 0.4948, 0.5418, 0.8094], ["O", 0.5208, 0.328, 0.7063], ["Ga", 0.0027, 0.3042, 0.9475], ["La", 0.6664, 0.4744, 0.804], ["O", 0.2314, 0.6206, 0.8104], ["Ga", 0.9374, 0.2576, 0.7956], ["La", 0.5955, 0.1363, 0.7954], ["O", 0.6586, 0.7886, 0.7514], ["La", 0.6482, 0.4944, 0.6672], ["La", 0.7631, 0.0287, 0.9135], ["Ga", 0.7602, 0.9437, 0.8313], ["O", 0.6394, 0.0901, 0.7462], ["O", 0.4319, 0.9058, 0.7813], ["O", 0.273, 0.1846, 0.7473], ["La", 0.5148, 0.1752, 0.9298], ["O", 0.3336, 0.1703, 0.6352], ["O", 0.5027, 0.0195, 0.8465], ["O", 0.7836, 0.0685, 0.8018], ["O", 0.0949, 0.8426, 0.7993], ["La", 0.0048, 0.7227, 0.6694], ["O", 0.3573, 0.9784, 0.7183], ["Ga", 0.4547, 0.332, 0.7428], ["O", 0.3327, 0.3697, 0.9096], ["O", 0.3056, 0.1585, 0.9604], ["O", 0.3618, 0.652, 0.6346], ["O", 0.4745, 0.4831, 0.9602], ["O", 0.4786, 0.4751, 0.6338], ["O", 0.2709, 0.4785, 0.6837], ["O", 0.7203, 0.3009, 0.8387], ["O", 0.4245, 0.2011, 0.809], ["O", 0.6028, 0.3373, 0.7622], ["O", 0.8408, 0.0264, 0.8653], ["O", 0.8539, 0.5019, 0.6901], ["La", 0.0766, 0.2433, 0.8668], ["O", 0.82, 0.6713, 0.637], ["Ga", 0.3224, 0.4718, 0.647], ["La", 0.825, 0.0346, 0.7468], ["O", 0.3752, 0.7388, 0.7315], ["O", 0.1574, 0.0092, 0.6834], ["O", 0.5662, 0.8044, 0.8355], ["O", 0.4713, 0.2311, 0.8806], ["O", 0.8466, 0.3487, 0.7823], ["La", 0.8286, 0.7192, 0.8701], ["Ga", 0.4621, 0.8466, 0.8627], ["Ga", 0.1852, 0.8077, 0.8969], ["O", 0.0028, 0.7536, 0.9033], ["O", 0.9708, 0.1804, 0.7042], ["O", 0.9605, 0.9516, 0.7651], ["O", 0.8395, 0.1569, 0.9614], ["O", 0.8884, 0.59, 0.8317], ["O", 0.9986, 0.9672, 0.9582], ["Ga", 0.1621, 0.9759, 0.9451], ["O", 0.5667, 0.6276, 0.6907], ["O", 0.1679, 0.8284, 0.9638], ["La", 0.4257, 0.1176, 0.6803], ["O", 0.7536, 0.7886, 0.9111], ["La", 0.4561, 0.689, 0.7787], ["La", 0.4379, 0.7489, 0.6803], ["La", 0.1861, 0.3421, 0.7272], ["O", 0.6733, 0.9088, 0.6976], ["O", 0.6765, 0.174, 0.8997], ["O", 0.2465, 0.7963, 0.8607], ["O", 0.1619, 0.3169, 0.9638]]}, "structure_after_r2scan": {"lattice_angstrom": [[9.567, 5.524, 0.0], [-9.567, 5.524, 0.0], [0.0, 0.0, 47.062]], "sites_fractional": [["Ga", 0.0016, 0.5069, 0.5972], ["Ga", 0.1698, 0.8367, 0.5955], ["Ga", 0.002, 0.0021, 0.5931], ["Ga", 0.165, 0.3349, 0.5954], ["Ga", 0.3346, 0.6658, 0.5971], ["Ga", 0.34, 0.1735, 0.5969], ["Ga", 0.4964, 0.4981, 0.5956], ["Ga", 0.6655, 0.8339, 0.5889], ["Ga", 0.5017, 0.0027, 0.5985], ["Ga", 0.668, 0.3376, 0.597], ["Ga", 0.8368, 0.6707, 0.5977], ["Ga", 0.8359, 0.1733, 0.5982], ["N", 0.1718, 0.6709, 0.5828], ["N", 0.3389, 0.005, 0.583], ["N", 0.171, 0.1707, 0.582], ["N", 0.3335, 0.5016, 0.5817], ["N", 0.4991, 0.836, 0.5827], ["N", 0.5025, 0.3363, 0.5821], ["N", 0.6663, 0.6667, 0.5827], ["N", 0.8328, 0.0043, 0.5828], ["N", 0.6681, 0.1684, 0.5836], ["N", 0.8334, 0.5039, 0.5828], ["N", 0.0007, 0.8339, 0.5816], ["N", 0.9979, 0.3363, 0.5827], ["Ga", 0.1671, 0.6668, 0.5415], ["Ga", 0.3345, 0.0011, 0.5416], ["Ga", 0.1689, 0.1685, 0.541], ["Ga", 0.3332, 0.5002, 0.541], ["Ga", 0.4973, 0.8339, 0.5407], ["Ga", 0.5003, 0.333, 0.5411], ["Ga", 0.6669, 0.6644, 0.5406], ["Ga", 0.8347, 0.0029, 0.5404], ["Ga", 0.6668, 0.167, 0.542], ["Ga", 0.8333, 0.5002, 0.5417], ["Ga", 0.9999, 0.8323, 0.5408], ["Ga", 0.9994, 0.3341, 0.5415], ["N", 0.0, 0.5, 0.5274], ["N", 0.1667, 0.8333, 0.5274], ["N", 0.0, 0.0, 0.5274], ["N", 0.1667, 0.3333, 0.5274], ["N", 0.3333, 0.6667, 0.5274], ["N", 0.3333, 0.1667, 0.5274], ["N", 0.5, 0.5, 0.5274], ["N", 0.6667, 0.8333, 0.5274], ["N", 0.5, 0.0, 0.5274], ["N", 0.6667, 0.3333, 0.5274], ["N", 0.8333, 0.6667, 0.5274], ["N", 0.8333, 0.1667, 0.5274], ["Ga", 0.0, 0.5, 0.4858], ["Ga", 0.1667, 0.8333, 0.4858], ["Ga", 0.0, 0.0, 0.4858], ["Ga", 0.1667, 0.3333, 0.4858], ["Ga", 0.3333, 0.6667, 0.4858], ["Ga", 0.3333, 0.1667, 0.4858], ["Ga", 0.5, 0.5, 0.4858], ["Ga", 0.6667, 0.8333, 0.4858], ["Ga", 0.5, 0.0, 0.4858], ["Ga", 0.6667, 0.3333, 0.4858], ["Ga", 0.8333, 0.6667, 0.4858], ["Ga", 0.8333, 0.1667, 0.4858], ["N", 0.1667, 0.6667, 0.4722], ["N", 0.3333, 1.0, 0.4722], ["N", 0.1667, 0.1667, 0.4722], ["N", 0.3333, 0.5, 0.4722], ["N", 0.5, 0.8333, 0.4722], ["N", 0.5, 0.3333, 0.4722], ["N", 0.6667, 0.6667, 0.4722], ["N", 0.8333, 1.0, 0.4722], ["N", 0.6667, 0.1667, 0.4722], ["N", 0.8333, 0.5, 0.4722], ["N", 0.0, 0.8333, 0.4722], ["N", 1.0, 0.3333, 0.4722], ["Ga", 0.1667, 0.6667, 0.4306], ["Ga", 0.3333, 1.0, 0.4306], ["Ga", 0.1667, 0.1667, 0.4306], ["Ga", 0.3333, 0.5, 0.4306], ["Ga", 0.5, 0.8333, 0.4306], ["Ga", 0.5, 0.3333, 0.4306], ["Ga", 0.6667, 0.6667, 0.4306], ["Ga", 0.8333, 1.0, 0.4306], ["Ga", 0.6667, 0.1667, 0.4306], ["Ga", 0.8333, 0.5, 0.4306], ["Ga", 0.0, 0.8333, 0.4306], ["Ga", 1.0, 0.3333, 0.4306], ["N", 0.0, 0.5, 0.417], ["N", 0.1667, 0.8333, 0.417], ["N", 0.0, 0.0, 0.417], ["N", 0.1667, 0.3333, 0.417], ["N", 0.3333, 0.6667, 0.417], ["N", 0.3333, 0.1667, 0.417], ["N", 0.5, 0.5, 0.417], ["N", 0.6667, 0.8333, 0.417], ["N", 0.5, 0.0, 0.417], ["N", 0.6667, 0.3333, 0.417], ["N", 0.8333, 0.6667, 0.417], ["N", 0.8333, 0.1667, 0.417], ["Ga", 0.0, 0.5, 0.3754], ["Ga", 0.1667, 0.8333, 0.3754], ["Ga", 0.0, 0.0, 0.3754], ["Ga", 0.1667, 0.3333, 0.3754], ["Ga", 0.3333, 0.6667, 0.3754], ["Ga", 0.3333, 0.1667, 0.3754], ["Ga", 0.5, 0.5, 0.3754], ["Ga", 0.6667, 0.8333, 0.3754], ["Ga", 0.5, 0.0, 0.3754], ["Ga", 0.6667, 0.3333, 0.3754], ["Ga", 0.8333, 0.6667, 0.3754], ["Ga", 0.8333, 0.1667, 0.3754], ["N", 0.1667, 0.6667, 0.3618], ["N", 0.3333, 1.0, 0.3618], ["N", 0.1667, 0.1667, 0.3618], ["N", 0.3333, 0.5, 0.3618], ["N", 0.5, 0.8333, 0.3618], ["N", 0.5, 0.3333, 0.3618], ["N", 0.6667, 0.6667, 0.3618], ["N", 0.8333, 1.0, 0.3618], ["N", 0.6667, 0.1667, 0.3618], ["N", 0.8333, 0.5, 0.3618], ["N", 0.0, 0.8333, 0.3618], ["N", 1.0, 0.3333, 0.3618], ["H", 0.3333, 1.0, 0.3402], ["H", 0.1667, 0.1667, 0.3402], ["H", 0.3333, 0.5, 0.3402], ["H", 0.5, 0.8333, 0.3402], ["H", 0.6667, 0.6667, 0.3402], ["H", 0.6667, 0.1667, 0.3402], ["H", 0.8333, 0.5, 0.3402], ["H", 0.0, 0.8333, 0.3402], ["H", 1.0, 0.3333, 0.3402], ["Ga", 0.0009, 0.4944, 0.9997], ["Ga", 0.1644, 0.8317, 0.0029], ["Ga", 0.9985, 0.9984, 0.0002], ["Ga", 0.165, 0.332, 0.0034], ["Ga", 0.3359, 0.6651, 0.9998], ["Ga", 0.3331, 0.1671, 0.0017], ["Ga", 0.501, 0.5003, 0.9997], ["Ga", 0.6646, 0.8316, 0.9999], ["Ga", 0.4979, 0.9982, 0.999], ["Ga", 0.6698, 0.3352, 0.998], ["Ga", 0.8334, 0.6631, 0.0001], ["Ga", 0.8288, 0.1615, 0.9999], ["N", 0.1669, 0.6638, 0.0133], ["N", 0.3335, 0.0008, 0.0142], ["N", 0.1644, 0.163, 0.0143], ["N", 0.3337, 0.4997, 0.0143], ["N", 0.5004, 0.8342, 0.0137], ["N", 0.5011, 0.3333, 0.0133], ["N", 0.667, 0.6647, 0.0134], ["N", 0.8331, 0.9973, 0.0136], ["N", 0.6638, 0.1649, 0.0128], ["N", 0.8365, 0.4993, 0.0132], ["N", 0.9976, 0.8323, 0.0142], ["N", 0.9964, 0.3284, 0.0146], ["Ga", 0.1667, 0.6655, 0.055], ["Ga", 0.3344, 0.0006, 0.0555], ["Ga", 0.166, 0.1655, 0.0557], ["Ga", 0.3342, 0.5009, 0.0555], ["Ga", 0.5003, 0.834, 0.055], ["Ga", 0.5009, 0.3339, 0.0548], ["Ga", 0.6667, 0.6665, 0.0549], ["Ga", 0.8333, 0.9998, 0.055], ["Ga", 0.6659, 0.1665, 0.0544], ["Ga", 0.8336, 0.4998, 0.0547], ["Ga", 0.999, 0.8331, 0.0555], ["Ga", 0.9988, 0.3327, 0.0556], ["N", 0.0, 0.5, 0.0688], ["N", 0.1667, 0.8333, 0.0688], ["N", 0.0, 0.0, 0.0688], ["N", 0.1667, 0.3333, 0.0688], ["N", 0.3333, 0.6667, 0.0688], ["N", 0.3333, 0.1667, 0.0688], ["N", 0.5, 0.5, 0.0688], ["N", 0.6667, 0.8333, 0.0688], ["N", 0.5, 0.0, 0.0688], ["N", 0.6667, 0.3333, 0.0688], ["N", 0.8333, 0.6667, 0.0688], ["N", 0.8333, 0.1667, 0.0688], ["Ga", 0.0, 0.5, 0.1104], ["Ga", 0.1667, 0.8333, 0.1104], ["Ga", 0.0, 0.0, 0.1104], ["Ga", 0.1667, 0.3333, 0.1104], ["Ga", 0.3333, 0.6667, 0.1104], ["Ga", 0.3333, 0.1667, 0.1104], ["Ga", 0.5, 0.5, 0.1104], ["Ga", 0.6667, 0.8333, 0.1104], ["Ga", 0.5, 0.0, 0.1104], ["Ga", 0.6667, 0.3333, 0.1104], ["Ga", 0.8333, 0.6667, 0.1104], ["Ga", 0.8333, 0.1667, 0.1104], ["N", 0.1667, 0.6667, 0.124], ["N", 0.3333, 1.0, 0.124], ["N", 0.1667, 0.1667, 0.124], ["N", 0.3333, 0.5, 0.124], ["N", 0.5, 0.8333, 0.124], ["N", 0.5, 0.3333, 0.124], ["N", 0.6667, 0.6667, 0.124], ["N", 0.8333, 1.0, 0.124], ["N", 0.6667, 0.1667, 0.124], ["N", 0.8333, 0.5, 0.124], ["N", 0.0, 0.8333, 0.124], ["N", 1.0, 0.3333, 0.124], ["Ga", 0.1667, 0.6667, 0.1656], ["Ga", 0.3333, 1.0, 0.1656], ["Ga", 0.1667, 0.1667, 0.1656], ["Ga", 0.3333, 0.5, 0.1656], ["Ga", 0.5, 0.8333, 0.1656], ["Ga", 0.5, 0.3333, 0.1656], ["Ga", 0.6667, 0.6667, 0.1656], ["Ga", 0.8333, 1.0, 0.1656], ["Ga", 0.6667, 0.1667, 0.1656], ["Ga", 0.8333, 0.5, 0.1656], ["Ga", 0.0, 0.8333, 0.1656], ["Ga", 1.0, 0.3333, 0.1656], ["N", 0.0, 0.5, 0.1792], ["N", 0.1667, 0.8333, 0.1792], ["N", 0.0, 0.0, 0.1792], ["N", 0.1667, 0.3333, 0.1792], ["N", 0.3333, 0.6667, 0.1792], ["N", 0.3333, 0.1667, 0.1792], ["N", 0.5, 0.5, 0.1792], ["N", 0.6667, 0.8333, 0.1792], ["N", 0.5, 0.0, 0.1792], ["N", 0.6667, 0.3333, 0.1792], ["N", 0.8333, 0.6667, 0.1792], ["N", 0.8333, 0.1667, 0.1792], ["Ga", 0.0, 0.5, 0.2207], ["Ga", 0.1667, 0.8333, 0.2207], ["Ga", 0.0, 0.0, 0.2207], ["Ga", 0.1667, 0.3333, 0.2207], ["Ga", 0.3333, 0.6667, 0.2207], ["Ga", 0.3333, 0.1667, 0.2207], ["Ga", 0.5, 0.5, 0.2207], ["Ga", 0.6667, 0.8333, 0.2207], ["Ga", 0.5, 0.0, 0.2207], ["Ga", 0.6667, 0.3333, 0.2207], ["Ga", 0.8333, 0.6667, 0.2207], ["Ga", 0.8333, 0.1667, 0.2207], ["N", 0.1667, 0.6667, 0.2343], ["N", 0.3333, 1.0, 0.2343], ["N", 0.1667, 0.1667, 0.2343], ["N", 0.3333, 0.5, 0.2343], ["N", 0.5, 0.8333, 0.2343], ["N", 0.5, 0.3333, 0.2343], ["N", 0.6667, 0.6667, 0.2343], ["N", 0.8333, 1.0, 0.2343], ["N", 0.6667, 0.1667, 0.2343], ["N", 0.8333, 0.5, 0.2343], ["N", 0.0, 0.8333, 0.2343], ["N", 1.0, 0.3333, 0.2343], ["H", 0.3333, 1.0, 0.256], ["H", 0.1667, 0.1667, 0.256], ["H", 0.3333, 0.5, 0.256], ["H", 0.5, 0.8333, 0.256], ["H", 0.6667, 0.6667, 0.256], ["H", 0.6667, 0.1667, 0.256], ["H", 0.8333, 0.5, 0.256], ["H", 0.0, 0.8333, 0.256], ["H", 1.0, 0.3333, 0.256], ["O", 0.1634, 0.3582, 0.6335], ["O", 0.0077, 0.5361, 0.6349], ["La", 0.0243, 0.6173, 0.7832], ["Ga", 0.1798, 0.6503, 0.7211], ["O", 0.3867, 0.4482, 0.7597], ["La", 0.261, 0.9935, 0.8233], ["O", 0.6746, 0.3465, 0.9597], ["O", 0.9888, 0.2469, 0.9116], ["Ga", 0.3188, 0.3389, 0.9476], ["O", 0.189, 0.6705, 0.6826], ["O", 0.3246, 0.4013, 0.8521], ["O", 0.1523, 0.1088, 0.8374], ["Ga", 0.8273, 0.8171, 0.9465], ["O", 0.3485, 0.6569, 0.8674], ["Ga", 0.1649, 0.0194, 0.6451], ["O", 0.007, 0.0129, 0.6316], ["Ga", 0.4617, 0.6114, 0.8465], ["O", 0.8108, 0.8269, 0.8198], ["La", 0.4931, 0.6652, 0.9222], ["O", 0.2753, 0.0147, 0.9142], ["La", 0.2614, 0.3071, 0.8046], ["O", 0.031, 0.5072, 0.87], ["O", 0.0583, 0.3243, 0.8273], ["O", 0.8407, 0.7931, 0.6991], ["O", 0.1712, 0.8621, 0.6339], ["O", 0.3551, 0.6854, 0.9609], ["O", 0.5718, 0.5863, 0.874], ["Ga", 0.8642, 0.4806, 0.8566], ["O", 0.7949, 0.5276, 0.8881], ["O", 0.4708, 0.988, 0.9595], ["O", 0.5162, 0.8763, 0.9021], ["O", 0.6533, 0.3234, 0.6357], ["La", 0.8838, 0.0012, 0.6729], ["O", 0.058, 0.4646, 0.7288], ["La", 0.7665, 0.3591, 0.726], ["Ga", 0.6669, 0.7626, 0.7131], ["Ga", 0.9058, 0.827, 0.7875], ["O", 0.8332, 0.1778, 0.6385], ["O", 0.0075, 0.469, 0.9607], ["O", 0.0552, 0.2454, 0.771], ["Ga", 0.67, 0.1768, 0.6504], ["O", 0.6768, 0.8288, 0.9611], ["La", 0.9389, 0.578, 0.926], ["O", 0.0868, 0.7288, 0.7377], ["O", 0.2049, 0.7202, 0.9173], ["O", 0.6446, 0.1944, 0.6879], ["Ga", 0.4465, 0.9457, 0.7416], ["Ga", 0.1842, 0.6243, 0.8493], ["O", 0.8451, 0.6735, 0.9606], ["Ga", 0.5997, 0.2038, 0.8651], ["La", 0.0247, 0.4056, 0.6686], ["La", 0.1172, 0.9465, 0.734], ["O", 0.5249, 0.0011, 0.638], ["O", 0.8231, 0.6434, 0.7746], ["Ga", 0.3187, 0.8194, 0.9467], ["Ga", 0.4402, 0.3925, 0.8788], ["O", 0.4861, 0.5625, 0.8108], ["O", 0.5612, 0.3851, 0.7094], ["Ga", 0.0009, 0.3078, 0.9473], ["La", 0.6606, 0.4993, 0.8046], ["O", 0.2165, 0.6382, 0.811], ["Ga", 0.9427, 0.2664, 0.7972], ["La", 0.602, 0.1608, 0.7942], ["O", 0.6405, 0.7929, 0.751], ["La", 0.6587, 0.531, 0.6679], ["La", 0.7593, 0.0386, 0.9131], ["Ga", 0.7564, 0.9549, 0.8309], ["O", 0.6274, 0.1016, 0.7461], ["O", 0.4139, 0.9288, 0.7805], ["O", 0.3038, 0.188, 0.7326], ["La", 0.5252, 0.1916, 0.9296], ["O", 0.3337, 0.1673, 0.6365], ["O", 0.5018, 0.0355, 0.8465], ["O", 0.7799, 0.0815, 0.8025], ["O", 0.0906, 0.8619, 0.7905], ["La", 0.0108, 0.7178, 0.6695], ["O", 0.3597, 0.9629, 0.7103], ["Ga", 0.4672, 0.3516, 0.744], ["O", 0.3379, 0.3872, 0.9107], ["O", 0.309, 0.1701, 0.961], ["O", 0.3697, 0.6643, 0.6354], ["O", 0.4765, 0.4926, 0.9609], ["O", 0.4799, 0.4786, 0.6345], ["O", 0.2529, 0.4477, 0.685], ["O", 0.7154, 0.3285, 0.8385], ["O", 0.4195, 0.2187, 0.8075], ["O", 0.6096, 0.3522, 0.7646], ["O", 0.8425, 0.0203, 0.8657], ["O", 0.8571, 0.4996, 0.6877], ["La", 0.081, 0.235, 0.8679], ["O", 0.8289, 0.6834, 0.636], ["Ga", 0.333, 0.4889, 0.65], ["La", 0.8106, 0.0468, 0.7454], ["O", 0.3674, 0.7422, 0.7336], ["O", 0.1311, 0.9975, 0.6834], ["O", 0.5649, 0.8221, 0.8377], ["O", 0.4834, 0.2582, 0.8821], ["O", 0.855, 0.3566, 0.7819], ["La", 0.8294, 0.7494, 0.869], ["Ga", 0.4578, 0.8645, 0.8644], ["Ga", 0.1866, 0.8463, 0.8948], ["O", 0.0077, 0.8065, 0.9031], ["O", 0.9656, 0.1719, 0.7059], ["O", 0.9419, 0.9505, 0.7588], ["O", 0.8389, 0.1588, 0.9613], ["O", 0.8886, 0.6163, 0.8308], ["O", 0.0002, 0.9774, 0.9587], ["Ga", 0.1651, 0.9901, 0.945], ["O", 0.5429, 0.653, 0.6855], ["O", 0.1723, 0.844, 0.9636], ["La", 0.4161, 0.163, 0.6869], ["O", 0.7505, 0.8045, 0.9116], ["La", 0.4466, 0.7071, 0.7792], ["La", 0.4398, 0.806, 0.6766], ["La", 0.1806, 0.3388, 0.7283], ["O", 0.6776, 0.9315, 0.6993], ["O", 0.6831, 0.1881, 0.8974], ["O", 0.2445, 0.8215, 0.86], ["O", 0.1612, 0.3231, 0.9639]]}, "definitions": "The barrier for holes is the channel's valence edge less the insulator's, and that for electrons is the insulator's conduction edge less the channel's. By our own rule, the glass's valence edge passes over one filled level for every 20 anions, which in oxides usually puts it 0.2 to 0.7 eV under the highest, and with nitrogen can put it further. Its conduction edge passes over up to as many empty levels that are spread over fewer than ten atoms.", "run_times": ["r²SCAN and HSE06 on the channel's crystal (4 atoms): 11 s on 16 vCPUs (Intel Xeon).", "melt, quench and vibrations of the glass with PET-MAD, 6 runs (105 atoms): 1,977 to 2,139 s each on 4 vCPUs (AMD EPYC).", "r²SCAN relaxation of the glass in the DFT code, 6 runs (105 atoms): 121 to 1,697 s each on 16 vCPUs (AMD EPYC).", "levels of the glass in the DFT code, once with HSE06 and twice with dielectric-dependent PBE0, 6 runs (105 atoms): 342 to 593 s each on 16 vCPUs (AMD EPYC, Intel Xeon).", "melt and quench of the insulator on the channel with PET-MAD, 10 runs (287 atoms): 751 to 4,426 s each on 16 vCPUs (AMD EPYC, Intel Xeon).", "r²SCAN relaxation of the stack in the DFT code, 10 runs (377 atoms): 345 to 1,064 s each on 16 vCPUs (AMD EPYC, Intel Xeon)."]}